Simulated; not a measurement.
{"formula": "SrLa2GeN4", "space_group": "Cmcm", "property": "band gap", "method": {"name": "HSE06, without phonons or spin–orbit coupling, but for the values that name the coupling", "program": "dft", "known_error": "In our tests on 150 semiconductors to which it gave 1 to 4 eV, HSE06 missed the measured gap by 0.3 eV on average, and was up to about 1 eV too narrow in ionic ones."}, "notes": ["In our tests on 16 gaps under 4 eV, HSE06 with the coupling was 0.2 eV narrower than measured on average, and it can be 1 eV narrower in an ionic crystal.", "Coordinates of k are in the reciprocal axes of the conventional cell."], "structure": {"cell": {"a": 3.573, "b": 12.433, "c": 12.392}, "sites": [["Sr", "4c", 0, 0.0954, 0.25], ["La", "8f", 0, 0.3698, 0.041], ["Ge", "4c", 0, 0.8173, 0.25], ["N", "4a", 0, 0, 0], ["N", "4c", 0, 0.4093, 0.25], ["N", "8f", 0, 0.266, 0.6287]], "relaxed_in": "r²SCAN", "starting_structure": "a calculated one from the Alexandria database"}, "values": {"band_gap_eV": 1.54, "gap_type": "indirect", "valence_top_at": "zone-boundary point k = (0.5, 0.5, 0)", "conduction_bottom_at": "zone-boundary point k = (0, 1, 0)", "least_direct_gap_eV": 1.8, "least_direct_gap_at": "zone-boundary point k = (0, 1, 0)", "band_gap_with_spin_orbit_eV": 1.49}, "ground_state": {"method": "r²SCAN", "program": "dft", "energy_above_hull_meV_per_atom": 95, "band_gap_eV": 0.82, "magnetic_order": "none"}, "notes_on_the_results": {"notes": ["The gap with spin–orbit coupling is HSE06's, less the 0.05 eV that the coupling takes from the gap in r²SCAN on this structure."]}, "run_times": {"this_property": ["HSE06 single point (16 atoms, 96 k-points): 29 s on 16 vCPUs (AMD EPYC).", "r²SCAN+SOC single point with band energies (16 atoms, 80 k-points, with a search for the band edges over many further k-points): 26 s on 16 vCPUs (AMD EPYC).", "Together these used 15 vCPU-minutes.", "Of these, the runs added for a study of the band edges with spin–orbit coupling (methods run: r²SCAN+SOC) used 6.9 vCPU-minutes.", "A calculation may also rest on runs that weren't added for it."]}}